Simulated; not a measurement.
{"formula": "ZrO2", "space_group": "P4_2/nmc", "property": "a dopant's or impurity's charge states, levels and formation energy", "of": {"defect": "interstitial Li"}, "series": ["Guests between the atoms in ZrO2 (P4_2/nmc)", "Li between the atoms in different crystals"], "results": {"r²SCAN": {"method": {"name": "r²SCAN supercell at one k-point, searched from several starting structures in PBEsol, corrected for its size, and set against HSE06's band edges, with the energies of the states that are stable or nearly so from a larger supercell of 144 atoms", "program": "VASP 6.6.1 for the supercells and the alignment of the band edges, and our DFT code for the host's permittivities, gap in HSE06 and competing phases, with our own scripts for the search, the relaxations and the size correction", "known_error": "As it's run here, against 10 measured levels of interstitials (all in Si or Ge), this method was 0.08 eV off on average, or 7% of the gap (18% at worst), where guessing mid-gap is 27% off. Any that it didn't find in the gap (2) count as at its edge. That passed our mark. The tests of the method as it's run here weren't blind: the calculation, and our rules for which values count, were refined after results on those cases had been seen, though nothing was fitted to them. Formation energies were checked only for 8 interstitial 3d metals in Si, and were 0.43 eV (16%) from measured ones on average, and mostly too low.", "formation_energies": "They are VASP's, all lowered by 0.03 eV, which is our DFT code's difference from it on single points at a charge of +1, each with its own elements. That is because VASP's PAW files here are lighter."}, "values": {"host_band_gap_in_HSE06_eV": 5.71, "stable_charges": [1, 0], "further_charges_may_be_stable": true, "transition_levels": [{"charges": "+1/0", "rests_on": "the carrier's orbital in the distorted cell without it, which avoids self-interaction", "above_valence_band_eV": 5.45, "below_conduction_band_eV": 0.26, "kind": "electron localised at the defect"}], "formation_energy_with_fermi_level_at_valence_band_top_eV": {"+1": -3.14, "0": 2.31}, "formation_energy_with_fermi_level_in_mid_gap_eV": -0.28, "growth_for_these_energies": {"favours_the_defect": "most", "chemical_potentials_from_elements_at_0_K_eV": {"Li": -0.64}, "in_equilibrium_with": ["solid ZrO (structure by analogy)", "solid Li₂ZrO₃ from the Materials Project"]}, "unpaired_electrons": {"+1": 0, "0": 1}, "capture_of_a_carrier": {"charge_before": 0, "captures": "hole", "zero_phonon_line_eV": 5.45, "relaxation_energy_eV": 0.94, "mean_phonon_energy_meV": 68, "huang_rhys_factor": 13.8, "classical_barrier_to_nonradiative_capture_eV": 5.4, "emission_peak_if_radiative_eV": 4.51, "emission_width_at_300_K_eV": 0.64}}, "bader_charges": {"method": "Bader's partition of r²SCAN's density in our DFT code, on VASP's structures and spins, in units of e. They are usually much smaller than formal charges.", "by_the_cell's_charge": {"+1": {"guest": 0.87, "nearest_neighbours": [{"element": "O", "count": 4, "mean_charge": -1.38, "in_the_perfect_crystal": -1.35}]}}}, "second_code": {"method": "Our DFT code repeated the stable states in r²SCAN as single points on VASP's structures and spins, with its own PAW files and its own energies of the elements. It then searched each for a lower electronic state, with the spin free and the atoms held. The structures, the band edges, any change in a larger supercell and any hydrogen-like estimate are taken from the first calculation, so those aren't checked. For a localised carrier only the closed shell at its structure was repeated, since its energy is taken from that.", "levels_above_valence_band": {"(+1/0)": {"VASP_eV": 5.45, "dft_eV": 5.46, "difference_as_percent_of_the_gap": 0.1}}, "formation_energy_from_the_elements_in_mid_gap": {"VASP_eV": -0.89, "dft_eV": -0.92, "difference_as_percent": -3.6}, "search_by_charge": {"+1": "It found no state more than 0.05 eV lower."}}}, "HSE06": {"method": {"name": "HSE06 supercell at one k-point, with the atoms relaxed from where r²SCAN left them after a search in PBEsol, and corrected for its size, with r²SCAN's changes of energy in a larger supercell of 144 atoms", "program": "Our DFT code, after the semilocal runs in VASP 6.6.1, with our own scripts for the search, the relaxations and the size correction", "known_error": "As it's run here, against 9 measured levels of interstitials (all in Si or Ge), this method was 0.13 eV off on average, or 12% of the gap (28% at worst), where guessing mid-gap is 26% off. Any that it didn't find in the gap (2) count as at its edge. That missed our pass mark, since it lacked over a fifth of the levels. It gave no value for 1 more. The tests of the method as it's run here weren't blind: the calculation, and our rules for which values count, were refined after results on those cases had been seen, though nothing was fitted to them."}, "values": {"host_band_gap_eV": 5.71, "stable_charges": [1, 0], "further_charges_may_be_stable": true, "transition_levels": [{"charges": "+1/0", "above_valence_band_eV": 5.67, "below_conduction_band_eV": 0.03}]}}, "DD-RSH-CAM": {"method": {"name": "DD-RSH-CAM supercell at one k-point, with the atoms relaxed from where r²SCAN left them after a search in PBEsol, and corrected for its size, with r²SCAN's changes of energy in a larger supercell of 144 atoms", "program": "Our DFT code, after the semilocal runs in VASP 6.6.1, with our own scripts for the search, the relaxations and the size correction", "known_error": "As it's run here, against 9 measured levels of interstitials (all in Si or Ge), this method was 0.23 eV off on average, or 20% of the gap (54% at worst), and mostly too high, where guessing mid-gap is 26% off. Any that it didn't find in the gap (2) count as at its edge. That missed our pass mark, since it lacked over a fifth of the levels. It gave no value for 1 more. The tests of the method as it's run here weren't blind: the calculation, and our rules for which values count, were refined after results on those cases had been seen, though nothing was fitted to them."}, "values": {"host_band_gap_eV": 6.64, "stable_charges": [1, 0], "further_charges_may_be_stable": true, "transition_levels": [{"charges": "+1/0", "above_valence_band_eV": 6.25, "below_conduction_band_eV": 0.38}], "capture_of_a_carrier": {"charge_before": 0, "captures": "hole", "zero_phonon_line_eV": 6.25, "relaxation_energy_eV": 1.0, "mean_phonon_energy_meV": 70, "huang_rhys_factor": 14.3, "classical_barrier_to_nonradiative_capture_eV": 6.91, "emission_peak_if_radiative_eV": 5.26, "emission_width_at_300_K_eV": 0.66}}}}, "agreement": "The functionals r²SCAN, HSE06 and DD-RSH-CAM agree that this defect can turn positive (a donor level), and that it is stable at a charge of +1 and 0. A level counts here however deep it is, and needn't dope the crystal. Further charges may be stable in each. The one level that can be compared is (+1/0): r²SCAN, HSE06 and DD-RSH-CAM put it 95%, 99% and 94% of the way up their gaps, and differ by 5% of the gap. These results aren't independent: the hybrids start from r²SCAN's structures and spins, or from each other's, and try no other charge, and r²SCAN takes HSE06's band edges.", "formation_energy_from_the_elements_in_mid_gap": {"about": "The guest comes from its element at 0 K, and any atom that it replaces returns to its own, so no compound limits their chemical potentials. The Fermi level is in the middle of HSE06's gap, and each method has its own lowest charge there. The elements have r²SCAN's structures and magnetic orders in each method, but for weak moments and moves worth under 0.05 eV, and any change that r²SCAN found in a larger supercell is added in each. Unless it's noted otherwise, the r²SCAN and rev-vdW-DF2 values are VASP's, shifted by our DFT code's difference from it on single points in r²SCAN. The HSE06 value comes from the same code and supercells as its levels, with no dispersion forces. The rev-vdW-DF2 value comes from single points in VASP on r²SCAN's structures and spins, at each charge within 0.5 eV of the lowest in r²SCAN. HSE06's and rev-vdW-DF2's formation energies haven't been checked against measurements.", "r²SCAN": {"program": "VASP, shifted towards our DFT code", "charge": 1, "energy_eV": -0.92}, "HSE06": {"program": "our DFT code", "charge": 1, "energy_eV": -0.94, "by_charge_with_fermi_level_at_valence_band_top_eV": {"+1": -3.8, "0": 1.88}}, "rev-vdW-DF2": {"program": "VASP, shifted towards our DFT code", "charge": 1, "energy_eV": -0.82}, "agreement": {"on_the_sign": "they agree", "spread_eV": 0.12, "spread_as_percent_of_the_mean_size": 13}}, "explaining_quantities": {"about": "These are for the first supercell, and the charges that came out stable, except those whose energy is only an estimate. Each functional relaxes from the last one's structure, and stops once it's predicted to gain under 8 meV more (16 in r²SCAN, after its first step), so distances may be a few hundredths of an Å off its own minimum, or still the last one's. One k-point can split bonds that should be equal, by as much as 6% for a soft centre in a narrow gap, and so a splitting of that size doesn't show a real distortion. A guest's move off its site may be false too. Orbitals are Kohn–Sham ones at the supercell's one k-point, which misses the band edges, and count from that functional's own valence-band top with no correction for the cell's charge, so they aren't transition levels. The nearest atoms needn't all be bonded.", "host_band_edges_on_r²SCAN's_structure_with_the_mean_potentials_aligned": {"r²SCAN": {"valence_band_top_eV": 0.0, "conduction_band_bottom_eV": 4.59}, "HSE06": {"valence_band_top_eV": -0.72, "conduction_band_bottom_eV": 4.99}}, "host_static_permittivity_in_r²SCAN_principal_values": [18.0, 76.2, 76.2], "r²SCAN": {"moments_and_shares": "within VASP's atomic spheres", "by_charge": {"+1": {"no_atom_moved_in_this_functional": true, "nearest_atoms_Å": {"O": [1.92, 1.93, 1.94, 1.95, 2.37, 2.37]}, "largest_move_of_a_host_atom_Å": 0.2, "the_cell's_moment_μB": 0, "highest_filled_orbital": {"eV": -0.05, "percent_on_the_guest": 0}, "lowest_empty_orbital": {"eV": 4.74, "percent_on_the_guest": 0}}, "0": {"nearest_atoms_Å": {"O": [1.96, 1.97, 2.01, 2.02, 2.25, 2.25]}, "largest_move_of_a_host_atom_Å": 0.21, "percent_of_the_trapped_carrier_on_the_guest": 2}}}, "HSE06": {"moments_and_shares": "Hirshfeld's and Voronoi's, in our DFT code", "by_charge": {"+1": {"nearest_atoms_Å": {"O": [1.91, 1.92, 1.93, 1.93]}, "largest_move_of_a_host_atom_Å": 0.2, "the_cell's_moment_μB": 0, "highest_filled_orbital": {"eV": -0.07, "percent_on_the_guest": 0}, "lowest_empty_orbital": {"eV": 5.87, "percent_on_the_guest": 0}}, "0": {"nearest_atoms_Å": {"O": [1.95, 1.96, 2.0, 2.01, 2.26, 2.26]}, "largest_move_of_a_host_atom_Å": 0.22, "the_cell's_moment_μB": 1, "moment_on_the_guest_μB": 0.02, "highest_filled_orbital": {"eV": 4.95, "percent_on_the_guest": 4}, "lowest_empty_orbital": {"eV": 5.86, "percent_on_the_guest": 1}}}}, "DD-RSH-CAM": {"moments_and_shares": "Hirshfeld's and Voronoi's, in our DFT code", "by_charge": {"+1": {"nearest_atoms_Å": {"O": [1.9, 1.91, 1.91, 1.91]}, "largest_move_of_a_host_atom_Å": 0.21, "the_cell's_moment_μB": 0, "highest_filled_orbital": {"eV": -0.07, "percent_on_the_guest": 0}, "lowest_empty_orbital": {"eV": 6.82, "percent_on_the_guest": 0}}, "0": {"nearest_atoms_Å": {"O": [1.93, 1.93, 1.96, 1.96, 2.26, 2.26]}, "largest_move_of_a_host_atom_Å": 0.29, "the_cell's_moment_μB": 1, "moment_on_the_guest_μB": 0.02, "highest_filled_orbital": {"eV": 5.22, "percent_on_the_guest": 5}, "lowest_empty_orbital": {"eV": 6.82, "percent_on_the_guest": 0}}}}}, "structure": {"host": {"relaxed_in": "r²SCAN", "relaxed_by": "our DFT code", "origin_choice": 2, "cell": {"a": 3.601, "c": 5.227}, "sites": [["Zr", "2a", 0.75, 0.25, 0.75], ["O", "4d", 0.25, 0.25, 0.0532]], "starting_structure": "a calculated one from the Materials Project"}, "defect_in_r²SCAN": {"supercell_vectors_Å": [[3.601, 7.202, -5.227], [3.601, 7.202, 5.227], [7.202, -3.601, -5.227]], "the_16_nearest_atoms_from_the_guest_by_charge_Å": {"+1": [["O", 0.01, 1.63, 1.02], ["O", 1.72, -0.01, -0.88], ["O", -1.73, 0.01, -0.88], ["O", 0.01, -1.66, 1.02], ["O", -0.04, -1.79, -1.56], ["O", 0.03, 1.79, -1.56], ["O", -1.82, 0.01, 1.71], ["O", 1.85, -0.03, 1.72], ["Zr", 0.02, 0.0, -2.62], ["Zr", -1.87, -1.88, 0.09], ["Zr", 1.87, 1.87, 0.08], ["Zr", -1.89, 1.86, 0.11], ["Zr", 1.91, -1.85, 0.12], ["Zr", 0.01, 0.0, 2.74], ["O", -1.81, -0.03, -3.56], ["O", 1.83, 0.02, -3.56]], "0": [["O", 0.03, 1.82, 0.74], ["O", -0.03, -1.83, 0.74], ["O", 1.63, 0.01, -1.19], ["O", -1.63, -0.01, -1.19], ["O", -1.81, 0.1, 1.34], ["O", 1.81, -0.12, 1.34], ["Zr", 0.0, 0.0, 2.53], ["O", 0.01, 1.84, -1.85], ["O", -0.02, -1.84, -1.85], ["Zr", -1.87, 1.85, -0.24], ["Zr", 1.87, -1.85, -0.23], ["Zr", 1.84, 1.92, -0.29], ["Zr", -1.85, -1.92, -0.29], ["Zr", 0.0, 0.0, -2.86], ["O", 0.07, -1.87, 3.47], ["O", -0.07, 1.87, 3.48]]}}}, "notes": {"on all the methods": ["Charges from +1 to −1 were calculated, in a supercell of 60 atoms whose images lie 9.6 Å apart. There, at one mean-value k-point, away from Γ, VASP relaxed ten defect structures with PBEsol, and then, with r²SCAN, the best at each charge that the defect held. A relaxation stops, often at its first step in the second functional, once it is predicted to gain under 4 meV more in the first or 8 meV in the second (16 after its first step), and that gain is counted. One that runs out of steps may have up to 50 meV left. The size correction (after Kumagai and Oba) uses a static permittivity of 18 to 76 by axis. Of the structures in PBEsol, 4 began from random places, at a charge of +1. Where PBEsol left other forms near the best there, the lowest few were relaxed in r²SCAN too. That stage found no clearly lower state that is counted.", "Only its likeliest places and some random ones were calculated, so a lower one may have been missed.", "A guest that takes a host atom's site, and leaves that atom between the others, can count as this defect too, but the search often misses such forms. The values aren't compared with those of the two as separate defects, which may cost less.", "Only the nearest neighbours are listed, so longer bonds may be left out.", "Every value leaves out spin–orbit coupling, which in r²SCAN hardly changes the host's gap.", "The host was relaxed with its symmetry kept. On a coarser k-mesh that both codes took, VASP's gap with the supercell's PAW files differs from our DFT code's in HSE06 by +0.002 eV (+0.0%), and in DD-RSH-CAM by +0.007 eV (+0.1%).", "DD-RSH-CAM's share of exact exchange comes from the electronic permittivity in r²SCAN, and wasn't made self-consistent. Fitted to the screening in the random-phase approximation on r²SCAN's bands, its inverse range is 1.49 Å⁻¹.", "The search can still miss a lower structure. In 91 settled defects of a random sample, twelve further random starting structures at each charge that they held lowered the least energy at some Fermi level by over 0.1 eV in 11, in r²SCAN's first supercell. The median of those falls was 0.4 eV (17% of the gap), and the largest 1.9 eV. Counting unstable charges too, 27 of 424 states fell by over 0.1 eV. This record's values include no such further random structures.", "To scale any error here, 0.1 eV is 1.8% of this crystal's gap in HSE06. The tests and other runs of ours that the methods' notes cite mostly used earlier builds of the programs."], "on r²SCAN": ["Aligned by the mean electrostatic potential, HSE06's valence-band top lies 0.72 eV below r²SCAN's, and its conduction-band bottom 0.40 eV above r²SCAN's, whose gap is 4.59 eV with the supercell's settings. Unless it is said below, a deep level stays put while those edges move, so its depth changes by that edge's shift.", "With r²SCAN, VASP also relaxed the states that are stable or nearly so in a larger supercell, of 144 atoms whose images lie 12.7 Å apart, and corrected them likewise. That changed their energies by −0.06 eV at +1, 0.00 eV at 0 with the electron trapped and −0.06 eV at 0 with the electron trapped in another way. The results include those changes, while the structures and the relaxation that follows a capture are the first cell's. Any other charge takes the change of the nearest one that was repeated without a trapped carrier. Counting from the valence-band top, the first cell alone gave (+1/0) at 5.45 eV.", "At the level (+1/0) the electron is localised on a single Zr (one with 8 O neighbours). Its energy is taken from the orbital that it fills, in the distorted cell with that orbital empty, since r²SCAN would spread it out, and moves with the conduction-band bottom from r²SCAN to HSE06. It isn't known whether the defect can turn negative, since no starting structure put a second electron into the first one's distortion.", "At a charge of +1, it has 4 O at 1.93 Å. At a charge of 0 the defect has the localised electron. 74% of its orbital is on one Zr. The Zr's 8 bonds to O, of 2.06 to 2.39 Å, lengthen by between 0.00 and 0.18 Å. Farther out, one Li at 2.74 Å moves most, by 0.35 Å.", "From its element at 0 K, whatever else that would form, it costs 0.63 eV less.", "At a charge of 0 the defect can capture a hole from the valence-band top, which frees 5.45 eV. The atoms then move, by 2.1 amu^½ Å in mass-weighted distance, and give 0.94 eV to phonons, so the emission peaks at 4.51 eV. Of that relaxation, 0.36 eV is the correction for the cell's size, mostly for the ions' polarisation beyond it. The motion and its forces are only those within the cell. By the forces that set off that motion, the phonons' mean energy is 68 meV, and so the Huang–Rhys factor is 14. That makes the band 0.60 eV wide at half its height in the cold, and 0.64 eV at 300 K. The two states' parabolas cross 5.4 eV up, which is the classical barrier to capture without light. Any error in HSE06's gap passes into these energies. Stiff modes rule the phonons' mean energy, so the Huang–Rhys factor is a lower bound. The hole is taken from its band's edge, though by this method it first traps itself in this crystal, by 0.48 eV, which would lower the zero-phonon line by as much. In our tests of an earlier version of this method in GaN, emission peaks were 0.15 to 0.9 eV too low, or 4 to 26% of its gap.", "O₂ is taken as no richer than at 1000 K and 1 bar, and all else is at 0 K. With the Fermi level less than 3.14 eV above the valence-band top its energy is below zero, so it would form until it had pushed the Fermi level back.", "HSE06 often makes so wide a gap too narrow, by a few tenths of an eV or, in the widest, by over 2 eV, so levels may lie further from one edge or both than is given, and one just inside the true gap may be missed. The edges' error also passes into the formation energies of charged states, and of those with a shallow or localised carrier.", "The chemical potentials rest on energies at 0 K in r²SCAN, by our DFT code, of the elements, the host and any competing phases, each relaxed within its symmetry and searched for lower magnetic states in small cells. Those phases were picked from lists of known and predicted crystals by earlier calculations and learned potentials' estimates, so one may have been missed. Unmeasured cells that seem to be only the host with a little of the guest weren't counted."], "on HSE06": ["Our DFT code then relaxed the perfect cell and two of the defect's structures in HSE06, on the same lattice. The perfect cell's atoms moved by up to 0.02 Å, which gained 0.02 eV, and the defect's structures were given the same moves beforehand. The valence-band top and the gap of 5.71 eV are HSE06's by our DFT code for the crystal's own cell, whose atoms were relaxed likewise, but on a k-mesh and with its symmetry kept. That hardly changed the gap.", "At each structure's end our DFT code searched for a lower electronic state, with the net spin free. The atoms were held in that search, so it can miss a state that is lower only once they have moved. For the states that count it found none more than 0.03 eV lower.", "With r²SCAN, VASP also relaxed the states that are stable or nearly so in a larger supercell, of 144 atoms whose images lie 12.7 Å apart, and corrected them likewise. That changed their energies by −0.06 eV at +1 and −0.06 eV at 0. HSE06 wasn't run in that cell, and its energies at those charges are given the same changes. Any other charge takes the change of the nearest one that was repeated without a trapped carrier. Where its own electron is spread and not trapped, that state takes the change of the one without it.", "As the Fermi level rises through the gap, the defect's charge goes from +1 to 0. (+1/0) lies 5.67 eV above the valence-band top and 0.03 eV below the conduction-band bottom. No negative state was found to be stable in the gap (but no starting structure put a second electron into the first one's distortion).", "Counting from the valence-band top, the study from r²SCAN's energies, in the same gap, has (+1/0) at 5.45 eV. That study's energy at a charge of 0 isn't plain r²SCAN's, whose self-interaction tends to spread a carrier. The trapped electron's energy is taken from its orbital, as calculated in the same structure without that carrier.", "At a charge of +1, it has 4 O at 1.92 Å. At a charge of 0, with one unpaired electron and 64% of the atoms' spin on one Zr, it has 6 O at 1.95 to 2.26 Å.", "The defect's own relaxation in HSE06 gained 0.01 eV at +1 and 0.02 eV at 0.", "HSE06 often makes so wide a gap too narrow, by a few tenths of an eV or, in the widest, by over 2 eV, so levels may lie further from one edge or both than is given, and one just inside the true gap may be missed."], "on DD-RSH-CAM": ["Our DFT code then relaxed the perfect cell and two of the defect's structures in DD-RSH-CAM, on the same lattice. The perfect cell's atoms moved by up to 0.03 Å, which gained 0.08 eV, and the defect's structures were given the same moves beforehand. The valence-band top and the gap of 6.64 eV are DD-RSH-CAM's by our DFT code for the crystal's own cell, whose atoms were relaxed likewise, but on a k-mesh and with its symmetry kept. That widened the gap by 0.03 eV. DD-RSH-CAM's share of exact exchange falls from 100% at short range to 20% at long range, which is the inverse of the crystal's electronic permittivity, and is half way between at 0.3 Å. Where a band edge is made of d levels whose shell isn't full, DD-RSH-CAM's gap can be far too wide: by 1 to 3 eV in the monoxides from MnO to NiO (Liu et al., 2020, J. Phys.: Condens. Matter 32, 015502). In our tests it is 0.7 eV too wide in TiO₂, whose shell is empty, and in LiCoO₂, whose cobalt has no moment, it is 6.5 eV where HSE06 gives 4.2.", "At each structure's end our DFT code searched for a lower electronic state, with the net spin free. The atoms were held in that search, so it can miss a state that is lower only once they have moved. For the states that count it found none more than 0.03 eV lower.", "With r²SCAN, VASP also relaxed the states that are stable or nearly so in a larger supercell, of 144 atoms whose images lie 12.7 Å apart, and corrected them likewise. That changed their energies by −0.06 eV at +1 and −0.06 eV at 0. DD-RSH-CAM wasn't run in that cell, and its energies at those charges are given the same changes. Any other charge takes the change of the nearest one that was repeated without a trapped carrier. Where its own electron is spread and not trapped, that state takes the change of the one without it.", "As the Fermi level rises through the gap, the defect's charge goes from +1 to 0. (+1/0) lies 6.25 eV above the valence-band top and 0.38 eV below the conduction-band bottom. No negative state was found to be stable in the gap (but no starting structure put a second electron into the first one's distortion).", "Counting from the valence-band top, the study from r²SCAN's energies, in HSE06's gap of 5.7 eV, has (+1/0) at 5.45 eV. That puts (+1/0) 0.26 eV below HSE06's conduction-band bottom. That study's energy at a charge of 0 isn't plain r²SCAN's, whose self-interaction tends to spread a carrier. The trapped electron's energy is taken from its orbital, as calculated in the same structure without that carrier.", "At a charge of +1, it has 4 O at 1.91 Å. At a charge of 0, with one unpaired electron and 67% of the atoms' spin on one Zr, it has 6 O at 1.93 to 2.26 Å.", "The defect's own relaxation in DD-RSH-CAM gained 0.02 eV at +1 and 0.06 eV at 0.", "At a charge of 0 the defect can capture a hole from the valence-band top, which frees 6.25 eV. The atoms then move, by 2.8 amu^½ Å in mass-weighted distance, and give 1.00 eV to phonons, so the emission peaks at 5.26 eV. Of that relaxation, 0.33 eV is the correction for the cell's size, mostly for the ions' polarisation beyond it. The motion and its forces are only those within the cell. By the forces that set off that motion, the phonons' mean energy is 70 meV, and so the Huang–Rhys factor is 14. That makes the band 0.62 eV wide at half its height in the cold, and 0.66 eV at 300 K. The two states' parabolas cross 6.9 eV up, which is the classical barrier to capture without light. Any error in DD-RSH-CAM's gap passes into these energies. Stiff modes rule the phonons' mean energy, so the Huang–Rhys factor is a lower bound. This hybrid's light, as it's calculated here, wasn't checked against measurement."]}, "run_times": ["HSE06 single point, with a search for lower states, in our DFT code (60 atoms): 255 s on 8 vCPUs (AMD EPYC).", "HSE06 relaxation, with a search for lower states, in our DFT code (60 atoms): 233 s on 8 vCPUs (Intel Xeon).", "HSE06 band edges of the host in our DFT code (6 atoms): 7 s on 16 vCPUs (AMD EPYC).", "HSE06 relaxation of the host's own cell in our DFT code (6 atoms): 18 s on 8 vCPUs (AMD EPYC).", "HSE06 band edges of the host in our DFT code (6 atoms): 16 s on 8 vCPUs (AMD EPYC).", "HSE06 relaxation, with a search for lower states, in our DFT code, 2 runs (61 atoms): 13 to 18 s each on one H200.", "DD-RSH-CAM single point, with a search for lower states, in our DFT code (60 atoms): 336 s on 8 vCPUs (AMD EPYC).", "DD-RSH-CAM relaxation, with a search for lower states, in our DFT code, 2 runs (60 to 61 atoms): 265 to 549 s each on 8 vCPUs (AMD EPYC, Intel Xeon).", "DD-RSH-CAM band edges of the host in our DFT code (6 atoms): 8 s on 16 vCPUs (AMD EPYC).", "DD-RSH-CAM relaxation of the host's own cell in our DFT code (6 atoms): 31 s on 8 vCPUs (Intel Xeon).", "DD-RSH-CAM band edges of the host in our DFT code (6 atoms): 13 s on 8 vCPUs (AMD EPYC).", "DD-RSH-CAM relaxation, with a search for lower states, in our DFT code, 2 runs (61 atoms): 24 to 32 s each on one H200.", "DD-RSH-CAM single point, with a search for lower states, in our DFT code (61 atoms): 10 s on one H200.", "HSE06 single point of a reference in our DFT code (1 atoms): 10 s on 8 vCPUs (AMD EPYC).", "r²SCAN single point, with a search for lower states, in our DFT code, 3 runs (60 to 61 atoms): 41 to 63 s each on 8 vCPUs (Intel Xeon).", "r²SCAN single point of a reference in our DFT code (1 atoms): 3 s on 8 vCPUs (AMD EPYC)."]}